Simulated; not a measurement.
{"material": "Nb₃Te on 4H-SiC(0001)", "family": "contacts to silicon carbide", "design": {"semiconductor": "4H-SiC", "face": "(0001)", "contact": "Nb3Te"}, "name": "Nb₃Te on 4H-SiC(0001)", "semiconductor": "4H-SiC", "semiconductor_face": "(0001)", "contact": "Nb3Te", "contact_structure": "relaxed from COD 1523365", "contact_space_group": "Pm-3n", "spin": "none, so any magnetic order is left out", "terminating_element": null, "segregated_element": null, "method": "Periodic cells of alternating semiconductor and contact, each with two interfaces and its own orientation of the contact, which takes the strain. The learned potential PET-MAD chose each cell's endings and arrangement. Our DFT code then relaxed all but the semiconductor's middle in r²SCAN (PAW, 480 eV). A barrier joins r²SCAN's Fermi level to the bulk's HSE06 band edges through the electrostatic potential in that middle, with spin–orbit coupling in the valence edge. It is the named face's, and the interface energy is the mean of that face's and the opposite one's. The interface energy is against the bulk semiconductor and the strained contact, whose strain energy is the learned potential's, at the chemical potentials given, which are in the middle of any range that is left free, and against the pure element for any added atoms. That with no reservoir has each cell at the potentials that favour it least, of those that the two crystals allow. A relaxation has settled once its forces are under 0.12 eV/Å and the next step promises under 0.03 eV, or once they are under 0.35 eV/Å and two steps have gained under 0.03 eV.", "check_against_measurements": {"summary": "This method failed its comparison with measurements on such contacts. Against 8 published barriers of cleanly laid or reacted contacts on bare 6H-SiC, it was 0.39 eV off (root mean square), and 0.18 eV too high on average. Seven more, on oxygen-covered 3C-SiC, were 0.71 eV too low. Over all 15, the difference between two contacts was 0.51 eV off, which is worse than the 0.41 eV of predicting none, and had the right sign in only 12 of 23 pairs that differ by 0.2 eV or more. Most compounds, and interface energies, are unchecked. The calculated gaps are 0.11 to 0.14 eV under the measured ones in Hara's thesis (Kyoto University). So these values are this method's, and aren't known to be a real contact's.", "properties": {}}, "notes": ["with one cell, the barrier is that of the arrangement found, and another search could give a different one", "on this polar face the barrier is rough, as the potential's slope in the semiconductor's middle is followed in a straight line to the face", "every interface is clean and at 0 K; the search lets the outer 3 to 4 Å of each crystal mix, which for a reactive metal can take up most or all of the contact, as that may be only 11 Å thick", "the search is short and can miss the lowest arrangement, and the barriers have no image lowering or band bending", "the k-mesh is shifted to leave out the zone's centre, so states at a band's very edge aren't sampled; a negative barrier means that the Fermi level lies in the band, and its size is rough", "VASP supplied the band edges' small steps from the k-mesh to the true extrema, and the spin–orbit shift", "the search could add or remove outer atoms, so the element that meets the contact needn't be the one that usually ends this face"], "electron_barrier_eV": 1.3, "hole_barrier_eV": 1.84, "hse06_band_gap_eV": 3.14, "interface_energy_J_per_m2": 1.66, "interface_energy_with_no_reservoir_J_per_m2": 1.8, "values_are": "means over the cells", "cells_without_a_result": 0, "barrier_standard_error_eV": 0.27, "barrier_standard_error_is": "from the 0.27 eV by which such a contact's cells usually scatter", "chemical_potentials_against_the_elements_eV": {"Si": -0.36, "C": -0.36, "Nb": -0.15, "Te": -0.46}, "cells": [{"contact_face": "(210)", "contact_strains_percent": [4.5, 1.1], "area_angstrom2": 65.5, "formula": "C72Nb36Si74Te11", "electron_barrier_eV": 1.3, "hole_barrier_eV": 1.84, "interface_energy_J_per_m2": 1.66, "rough_electron_barrier_at_the_opposite_face_eV": 1.55, "k_mesh": [6, 2, 1], "largest_force_eV_per_angstrom": 0.191, "relaxation_settled": true, "thickest_mixed_layer_angstrom": 0.0, "contact_atoms": 47, "contact_atoms_over_3.6_angstrom_from_the_semiconductors": 30, "structure_from_the_learned_potential": {"lattice_angstrom": [[0.0, 5.327, 0.0], [-12.303, 0.0, 0.0], [3.951, -0.412, 36.947]], "species": ["Nb", "Nb", "Nb", "Te", "Nb", "Nb", "Te", "Nb", "Te", "Nb", "Nb", "Nb", "Nb", "Nb", "Si", "C", "C", "C", "C", "C", "C", "C", "C", "Si", "Si", "Si", "Si", "Si", "Si", "Si", "Si", "C", "C", "C", "C", "C", "C", "C", "C", "Si", "Si", "Si", "Si", "Si", "Si", "Si", "Si", "C", "C", "C", "C", "C", "C", "C", "C", "Si", "Si", "Si", "Si", "Si", "Si", "Si", "Si", "C", "C", "C", "C", "C", "C", "C", "C", "Si", "Si", "Si", "Si", "Si", "Si", "Si", "Si", "C", "C", "C", "C", "C", "C", "C", "C", "Si", "Si", "Si", "Si", "Si", "Si", "Si", "Si", "C", "C", "C", "C", "C", "C", "C", "C", "Si", "Si", "Si", "Si", "Si", "Si", "Si", "Si", "C", "C", "C", "C", "C", "C", "C", "C", "Si", "Si", "Si", "Si", "Si", "Si", "Si", "Si", "C", "C", "C", "C", "C", "C", "C", "C", "Si", "Si", "Si", "Si", "Si", "Si", "Si", "Si", "C", "C", "C", "C", "C", "C", "C", "C", "Si", "Si", "Si", "Si", "Si", "Si", "Si", "Si", "Nb", "Si", "Nb", "Nb", "Nb", "Nb", "Te", "Nb", "Te", "Nb", "Nb", "Nb", "Te", "Nb", "Nb", "Nb", "Te", "Nb", "Nb", "Te", "Nb", "Nb", "Nb", "Nb", "Te", "Nb", "Nb", "Te", "Nb", "Nb", "Nb", "Nb", "Te", "Nb"], "cartesian_positions_angstrom": [[-6.248, 0.259, -14.932], [-2.938, 1.721, -14.859], [-2.958, 4.356, -14.851], [-9.194, 0.247, -14.822], [-12.231, 0.346, -14.644], [-7.873, 2.896, -14.419], [-0.462, 3.021, -13.574], [-5.421, 2.973, -13.075], [-4.459, 0.361, -12.855], [-10.296, 1.529, -12.447], [-10.254, 4.152, -12.44], [-7.453, 0.156, -12.385], [-1.521, 0.693, -12.124], [-2.91, 3.428, -12.012], [-7.935, 2.829, -11.963], [-9.227, 0.054, -10.507], [-4.608, 2.687, -10.492], [-12.295, 0.007, -10.478], [-10.745, 2.706, -10.462], [-1.575, 2.556, -10.404], [-6.223, 0.034, -10.372], [-2.991, 5.224, -10.363], [-7.694, 2.708, -10.155], [-12.283, 1.783, -9.828], [-4.668, 4.446, -9.816], [-10.772, 4.474, -9.794], [-6.123, 1.79, -9.782], [-3.11, 1.692, -9.778], [-1.469, 4.358, -9.753], [-9.244, 1.806, -9.723], [-7.703, 4.502, -9.691], [-12.297, 1.766, -7.912], [-4.617, 4.44, -7.902], [-10.764, 4.441, -7.899], [-3.093, 1.75, -7.886], [-6.135, 1.79, -7.868], [-1.514, 4.407, -7.869], [-9.248, 1.773, -7.846], [-7.708, 4.473, -7.818], [-1.534, 0.875, -7.268], [-3.083, 3.538, -7.267], [-6.151, 3.561, -7.241], [-12.29, 3.531, -7.247], [-10.774, 0.882, -7.24], [-4.624, 0.878, -7.239], [-9.234, 3.558, -7.231], [-7.684, 0.915, -7.223], [-12.297, 3.544, -5.354], [-1.535, 0.885, -5.366], [-9.232, 3.553, -5.341], [-10.77, 0.881, -5.348], [-6.15, 3.557, -5.345], [-7.688, 0.9, -5.335], [-3.076, 3.547, -5.364], [-4.614, 0.883, -5.346], [-10.766, 4.436, -4.719], [-12.304, 1.771, -4.724], [-7.689, 4.444, -4.724], [-9.231, 1.776, -4.721], [-4.612, 4.437, -4.724], [-6.149, 1.78, -4.72], [-1.538, 4.436, -4.734], [-3.075, 1.772, -4.731], [-10.765, 4.44, -2.836], [-12.303, 1.776, -2.836], [-7.69, 4.44, -2.836], [-9.227, 1.776, -2.836], [-4.614, 4.44, -2.836], [-6.152, 1.776, -2.836], [-1.538, 4.44, -2.836], [-3.076, 1.776, -2.836], [-9.227, 5.327, -2.205], [-10.765, 2.664, -2.205], [-6.152, 5.327, -2.205], [-7.69, 2.664, -2.205], [-3.076, 5.327, -2.205], [-4.614, 2.664, -2.205], [0.0, 0.0, -2.205], [-1.538, 2.664, -2.205], [-9.227, 5.327, -0.312], [-10.765, 2.664, -0.312], [-6.152, 5.327, -0.312], [-7.69, 2.664, -0.312], [-3.076, 5.327, -0.312], [-4.614, 2.664, -0.312], [0.0, 0.0, -0.312], [-1.538, 2.664, -0.312], [-10.765, 4.44, 0.312], [-12.303, 1.776, 0.312], [-7.69, 4.44, 0.312], [-9.227, 1.776, 0.312], [-4.614, 4.44, 0.312], [-6.152, 1.776, 0.312], [-1.538, 4.44, 0.312], [-3.076, 1.776, 0.312], [-10.765, 4.44, 2.199], [-12.303, 1.776, 2.199], [-7.69, 4.44, 2.199], [-9.227, 1.776, 2.199], [-4.614, 4.44, 2.199], [-6.152, 1.776, 2.199], [-1.538, 4.44, 2.199], [-3.076, 1.776, 2.199], [-12.303, 3.552, 2.83], [-1.538, 0.888, 2.83], [-9.227, 3.552, 2.83], [-10.765, 0.888, 2.83], [-6.152, 3.552, 2.83], [-7.69, 0.888, 2.83], [-3.076, 3.552, 2.83], [-4.614, 0.888, 2.83], [-12.307, 3.553, 4.738], [-1.54, 0.883, 4.735], [-9.23, 3.555, 4.728], [-10.769, 0.892, 4.726], [-6.149, 3.559, 4.723], [-7.687, 0.894, 4.716], [-3.072, 3.548, 4.737], [-4.606, 0.889, 4.724], [-10.766, 4.447, 5.348], [-12.311, 1.773, 5.351], [-7.689, 4.45, 5.336], [-9.227, 1.772, 5.34], [-4.61, 4.442, 5.351], [-6.144, 1.78, 5.332], [-1.542, 4.437, 5.37], [-3.074, 1.772, 5.362], [-6.137, 1.783, 7.205], [-7.688, 4.456, 7.219], [-9.227, 1.766, 7.231], [-4.614, 4.442, 7.242], [-0.01, 1.772, 7.25], [-10.764, 4.451, 7.246], [-3.072, 1.768, 7.268], [-1.543, 4.435, 7.285], [-7.668, 2.674, 7.808], [-10.768, 2.668, 7.83], [-6.149, 0.02, 7.86], [-9.216, 5.316, 7.877], [-4.618, 2.669, 7.877], [-3.098, 5.32, 7.902], [-12.3, 5.329, 7.898], [-1.541, 2.653, 7.903], [-7.656, 2.69, 9.654], [-10.757, 2.677, 9.704], [-6.154, 0.046, 9.743], [-4.618, 2.676, 9.765], [-12.292, 5.333, 9.826], [-1.536, 2.648, 9.822], [-3.126, 5.315, 9.83], [-9.205, 5.318, 9.836], [-9.196, 1.811, 10.236], [-1.567, 4.453, 10.391], [-7.617, 4.42, 10.418], [-3.124, 1.766, 10.425], [-12.236, 1.804, 10.436], [-10.749, 4.409, 10.436], [-6.161, 1.832, 10.453], [-4.707, 4.426, 10.472], [-1.555, 2.632, 12.33], [-8.679, 2.522, 12.368], [-3.101, 5.272, 12.518], [-9.267, 5.162, 12.542], [-6.379, 3.88, 12.894], [-6.422, 1.266, 13.053], [-0.166, 5.25, 13.083], [-11.298, 2.57, 13.38], [-3.944, 2.571, 13.949], [-8.898, 2.508, 14.793], [-4.496, 5.225, 15.071], [-10.584, 5.21, 15.161], [-7.638, 5.164, 15.228], [-1.51, 3.893, 15.202], [-1.526, 1.253, 15.2], [-6.378, 2.533, 15.77], [-11.371, 2.557, 16.318], [-3.945, 2.552, 16.886], [-11.938, 5.22, 17.464], [-2.73, 5.217, 17.483], [-8.862, 1.227, 17.548], [-8.871, 3.877, 17.556], [-5.752, 5.218, 17.487], [-1.487, 2.555, 18.046], [-6.426, 2.55, 18.68], [-11.321, 2.562, 19.244], [-7.073, 5.212, 19.869], [-10.089, 5.235, 19.831], [-3.981, 1.21, 19.77], [-3.971, 3.858, 19.771], [-0.864, 5.218, 19.786], [-8.874, 2.564, 20.454], [-1.459, 2.548, 20.948], [-6.425, 2.507, 21.602]]}, "structure_relaxed_in_r2scan": {"lattice_angstrom": [[0.0, 5.327, 0.0], [-12.303, 0.0, 0.0], [3.949, -0.476, 36.95]], "species": ["Nb", "Nb", "Nb", "Te", "Nb", "Nb", "Te", "Nb", "Te", "Nb", "Nb", "Nb", "Nb", "Nb", "Si", "C", "C", "C", "C", "C", "C", "C", "C", "Si", "Si", "Si", "Si", "Si", "Si", "Si", "Si", "C", "C", "C", "C", "C", "C", "C", "C", "Si", "Si", "Si", "Si", "Si", "Si", "Si", "Si", "C", "C", "C", "C", "C", "C", "C", "C", "Si", "Si", "Si", "Si", "Si", "Si", "Si", "Si", "C", "C", "C", "C", "C", "C", "C", "C", "Si", "Si", "Si", "Si", "Si", "Si", "Si", "Si", "C", "C", "C", "C", "C", "C", "C", "C", "Si", "Si", "Si", "Si", "Si", "Si", "Si", "Si", "C", "C", "C", "C", "C", "C", "C", "C", "Si", "Si", "Si", "Si", "Si", "Si", "Si", "Si", "C", "C", "C", "C", "C", "C", "C", "C", "Si", "Si", "Si", "Si", "Si", "Si", "Si", "Si", "C", "C", "C", "C", "C", "C", "C", "C", "Si", "Si", "Si", "Si", "Si", "Si", "Si", "Si", "C", "C", "C", "C", "C", "C", "C", "C", "Si", "Si", "Si", "Si", "Si", "Si", "Si", "Si", "Nb", "Si", "Nb", "Nb", "Nb", "Nb", "Te", "Nb", "Te", "Nb", "Nb", "Nb", "Te", "Nb", "Nb", "Nb", "Te", "Nb", "Nb", "Te", "Nb", "Nb", "Nb", "Nb", "Te", "Nb", "Nb", "Te", "Nb", "Nb", "Nb", "Nb", "Te", "Nb"], "cartesian_positions_angstrom": [[-6.251, 0.324, -14.941], [-2.991, 1.768, -14.834], [-3.008, 4.398, -14.857], [-9.208, 0.282, -14.857], [-12.2, 0.394, -14.615], [-7.895, 2.964, -14.413], [-0.489, 3.072, -13.605], [-5.407, 2.984, -13.054], [-4.521, 0.365, -12.845], [-10.263, 1.66, -12.502], [-10.333, 4.266, -12.4], [-7.502, 0.171, -12.403], [-1.427, 0.618, -12.136], [-2.884, 3.49, -12.009], [-7.885, 2.857, -11.963], [-9.218, 0.042, -10.458], [-4.616, 2.687, -10.504], [-12.26, -0.013, -10.47], [-10.728, 2.691, -10.459], [-1.567, 2.546, -10.415], [-6.225, 0.027, -10.379], [-2.991, 5.234, -10.378], [-7.704, 2.706, -10.146], [-12.268, 1.774, -9.839], [-4.668, 4.436, -9.82], [-10.749, 4.454, -9.77], [-6.129, 1.788, -9.791], [-3.1, 1.699, -9.79], [-1.466, 4.352, -9.769], [-9.243, 1.791, -9.71], [-7.694, 4.495, -9.678], [-12.295, 1.763, -7.914], [-4.615, 4.442, -7.903], [-10.761, 4.434, -7.882], [-3.092, 1.752, -7.894], [-6.135, 1.787, -7.87], [-1.513, 4.406, -7.881], [-9.244, 1.77, -7.831], [-7.704, 4.466, -7.807], [-1.534, 0.875, -7.278], [-3.082, 3.538, -7.274], [-6.146, 3.556, -7.243], [-12.291, 3.528, -7.248], [-10.773, 0.88, -7.235], [-4.621, 0.882, -7.244], [-9.229, 3.553, -7.221], [-7.681, 0.909, -7.22], [-12.298, 3.541, -5.352], [-1.537, 0.881, -5.369], [-9.232, 3.553, -5.334], [-10.771, 0.88, -5.343], [-6.148, 3.556, -5.345], [-7.687, 0.9, -5.331], [-3.076, 3.545, -5.366], [-4.613, 0.883, -5.347], [-10.768, 4.435, -4.719], [-12.306, 1.768, -4.726], [-7.687, 4.444, -4.724], [-9.23, 1.776, -4.72], [-4.611, 4.438, -4.727], [-6.147, 1.78, -4.721], [-1.538, 4.433, -4.736], [-3.075, 1.771, -4.734], [-10.765, 4.44, -2.836], [-12.303, 1.776, -2.836], [-7.69, 4.44, -2.836], [-9.227, 1.776, -2.836], [-4.614, 4.44, -2.836], [-6.152, 1.776, -2.836], [-1.538, 4.44, -2.836], [-3.076, 1.776, -2.836], [-9.227, 5.327, -2.205], [-10.765, 2.664, -2.205], [-6.152, 5.327, -2.205], [-7.69, 2.664, -2.205], [-3.076, 5.327, -2.205], [-4.614, 2.664, -2.205], [0.0, 0.0, -2.205], [-1.538, 2.664, -2.205], [-9.227, 5.327, -0.312], [-10.765, 2.664, -0.312], [-6.152, 5.327, -0.312], [-7.69, 2.664, -0.312], [-3.076, 5.327, -0.312], [-4.614, 2.664, -0.312], [0.0, 0.0, -0.312], [-1.538, 2.664, -0.312], [-10.765, 4.44, 0.312], [-12.303, 1.776, 0.312], [-7.69, 4.44, 0.312], [-9.227, 1.776, 0.312], [-4.614, 4.44, 0.312], [-6.152, 1.776, 0.312], [-1.538, 4.44, 0.312], [-3.076, 1.776, 0.312], [-10.765, 4.44, 2.199], [-12.303, 1.776, 2.199], [-7.69, 4.44, 2.199], [-9.227, 1.776, 2.199], [-4.614, 4.44, 2.199], [-6.152, 1.776, 2.199], [-1.538, 4.44, 2.199], [-3.076, 1.776, 2.199], [-12.303, 3.552, 2.83], [-1.538, 0.888, 2.83], [-9.227, 3.552, 2.83], [-10.765, 0.888, 2.83], [-6.152, 3.552, 2.83], [-7.69, 0.888, 2.83], [-3.076, 3.552, 2.83], [-4.614, 0.888, 2.83], [-12.305, 3.551, 4.737], [-1.538, 0.883, 4.734], [-9.229, 3.554, 4.724], [-10.768, 0.891, 4.724], [-6.148, 3.556, 4.718], [-7.686, 0.894, 4.714], [-3.071, 3.548, 4.734], [-4.605, 0.887, 4.722], [-10.766, 4.446, 5.349], [-12.308, 1.773, 5.356], [-7.687, 4.448, 5.333], [-9.226, 1.773, 5.338], [-4.61, 4.44, 5.349], [-6.142, 1.778, 5.332], [-1.539, 4.437, 5.37], [-3.072, 1.772, 5.362], [-6.134, 1.781, 7.202], [-7.683, 4.453, 7.21], [-9.222, 1.773, 7.224], [-4.613, 4.439, 7.236], [-0.006, 1.773, 7.254], [-10.763, 4.452, 7.243], [-3.072, 1.77, 7.265], [-1.541, 4.435, 7.285], [-7.662, 2.674, 7.811], [-10.764, 2.671, 7.839], [-6.146, 0.016, 7.856], [-9.21, 5.32, 7.862], [-4.616, 2.668, 7.883], [-3.098, 5.321, 7.896], [-12.299, 5.329, 7.906], [-1.54, 2.652, 7.908], [-7.643, 2.686, 9.656], [-10.742, 2.685, 9.71], [-6.145, 0.036, 9.733], [-4.62, 2.672, 9.768], [-12.292, 5.334, 9.826], [-1.535, 2.648, 9.833], [-3.121, 5.316, 9.818], [-9.19, 5.33, 9.804], [-9.181, 1.824, 10.241], [-1.569, 4.457, 10.403], [-7.614, 4.422, 10.409], [-3.138, 1.759, 10.436], [-12.219, 1.807, 10.44], [-10.736, 4.428, 10.452], [-6.154, 1.813, 10.463], [-4.7, 4.418, 10.492], [-1.545, 2.613, 12.334], [-8.735, 2.514, 12.382], [-3.105, 5.29, 12.556], [-9.27, 5.136, 12.555], [-6.411, 3.891, 12.897], [-6.428, 1.271, 13.108], [-0.159, 5.224, 13.09], [-11.345, 2.538, 13.398], [-3.94, 2.6, 13.962], [-8.933, 2.501, 14.802], [-4.521, 5.249, 15.073], [-10.599, 5.187, 15.179], [-7.638, 5.152, 15.246], [-1.514, 3.892, 15.202], [-1.515, 1.258, 15.199], [-6.399, 2.533, 15.758], [-11.378, 2.55, 16.356], [-3.96, 2.551, 16.891], [-11.929, 5.215, 17.476], [-2.749, 5.216, 17.475], [-8.889, 1.22, 17.545], [-8.898, 3.88, 17.57], [-5.776, 5.214, 17.492], [-1.508, 2.546, 18.043], [-6.446, 2.538, 18.668], [-11.355, 2.565, 19.248], [-7.095, 5.204, 19.854], [-10.112, 5.242, 19.859], [-3.992, 1.212, 19.776], [-3.987, 3.856, 19.765], [-0.914, 5.214, 19.782], [-8.905, 2.569, 20.466], [-1.498, 2.541, 20.926], [-6.441, 2.502, 21.598]]}}], "notes_on_the_results": {"notes": ["the search could add or remove atoms at the chemical potentials given, as if from a reservoir, and the interface energy includes what that gained; had the two crystals been their only source, with pure elements left over, the same cells would give 1.80 J/m², or less if those elements reacted in turn"]}, "run_times": ["structure search with the learned potential PET-MAD (193 atoms): 1,133 s on 16 vCPUs (AMD EPYC).", "r²SCAN relaxation in our DFT code (193 atoms): 442 s on 16 vCPUs (AMD EPYC).", "r²SCAN single point in our DFT code (193 atoms): 517 s on 16 vCPUs (AMD EPYC)."]}